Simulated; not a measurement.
{"material": "amorphous SiO₂/largely crystalline HfO₂ with an oxide layer of 75% Mo and 25% Te", "family": "dipole layers between amorphous silica and largely crystalline hafnia", "design": {"dopant": "Te", "codopant": "Mo", "share": 75}, "added_cations_1e14_per_cm2": {"Mo": 5.44, "Te": 1.81}, "method": "Learned potentials made this structure. NEP89 quenched the two films, and PET-MAD relaxed them, and then, with every mass set to 25 u, melted the middle of the stack at 5000 K, held it at 3200 K for 4.5 ps, cooled it to 1400 K in 9 ps and then to 100 K, and relaxed it. r²SCAN at 500 eV (PAW, Γ point, dipole correction) then relaxed it for up to 12 steps, towards 0.12 eV/Å. Atoms tagged 0 stayed where the potentials put them, and those tagged 2 moved as one body. The undoped stacks' and crystalline oxides' values were calculated beforehand in the DFT code, with the same PAW files. A threshold shift is the vacuum step of a blank, which is the same stack with a layer of HfO₂, less this stack's.", "check_against_measurements": "This method missed its check: for six elements, differences between mean shifts were 0.32 V off, where 0.25 was allowed and predicting no change gives 0.44. That supports a large change's direction, and not its size. The other quantities are unchecked. No measured shift was compared for Mo. No measured shift was compared for Te.", "limits": "There is no silicon channel, gate metal or fixed charge, and the layer was put at the interface by hand. The potentials have no explicit long-range electrostatics. PET-MAD's energies favour large dipoles more than r²SCAN's do, so it probably exaggerates differences between layers. The slab's free faces can set its gap. The melt's height is fixed by an assumed volume for each oxide, which the added thickness mostly repeats.", "note": "This is one small glass. Its step scatters from glass to glass by 0.6 to 1.2 V, depending on the layer, so only the mean of many is a prediction. A state's shares are as the DFT code divides it among the atoms, and another division would give other shares.", "zero_of_the_shifts": "The blank only adds HfO₂ to HfO₂, which should shift nothing, yet its vacuum step lies 0.26 ± 0.05 V from that of the stack with no layer, for an unknown cause. So the zero of these shifts is unsure by about that much, and those from the blank were mostly more negative than the measured ones.", "threshold_shift_of_all_cells_V": {"mean": -0.479, "standard_error": 0.072, "cells": 123, "mean_from_the_stack_with_no_layer": -0.195}, "r2SCAN": {"vacuum_step_hafnia_less_silica_eV": -0.692, "slab_gap_eV": 2.176, "highest_filled_state_shares": {"O": 0.94, "Si": 0.0, "Hf": 0.06, "Mo": 0.0, "Te": 0.0}, "lowest_empty_state_shares": {"O": 0.39, "Si": 0.0, "Hf": 0.02, "Mo": 0.59, "Te": 0.0}, "threshold_shift_V": -1.235, "largest_force_left_eV_per_angstrom": 2.183, "dopants": {"Mo": {"effective_coordination_number": 3.74, "oxygen_bond_angstrom": 1.77, "share_of_its_oxygens_on_Si": 0.17, "share_of_its_oxygens_on_Hf": 0.33}, "Te": {"effective_coordination_number": 2.92, "oxygen_bond_angstrom": 1.886, "share_of_its_oxygens_on_Si": 0.0, "share_of_its_oxygens_on_Hf": 0.6}}, "Si_O_Si_bridges": 46, "oxygens_on_one_Si": 4, "O_O_bonds": 0}, "structure_from_the_learned_potentials": {"cell_angstrom": [10.5, 10.5, 31.0], "elements": "O O O O Si O O Si Si Si O O Si O O O O Si Si O O O O O Si Si O Si O O O O O Si Si Si O Si Si Si Si O O O O O O Si O O O O O O O O O O Si Si Si O O Si O O Si O O O Si O O O O O Hf O O Hf O O O O Hf O O O O O O O Hf O Hf O Hf O O Hf O O Hf Hf Hf Hf O Hf Hf O O Hf O O Hf O O O O O O Hf Hf O Hf O O O O O Hf Hf Hf O O Hf O Hf O O Hf O O O Mo Mo O O O O O O O O O Mo Te Mo Te Mo O O O O O O O O O Mo O O O O", "tags": "101101000001100010010001011001010111111110001101100101011110111010010001211112222122122111112211122211121112211212122121211121121212222212211222111111111111111111111111111111", "positions_angstrom": [[2.479, 6.697, 10.438], [8.428, 9.501, 7.572], [1.288, 2.42, 9.71], [7.067, 0.873, 17.518], [6.46, 1.243, 6.095], [8.179, 4.199, 10.271], [7.334, 5.438, 5.812], [0.918, 10.482, 6.61], [5.293, 10.36, 8.34], [8.407, 6.592, 6.271], [3.147, 2.494, 6.178], [8.083, 1.308, 14.382], [6.526, 7.855, 11.095], [2.041, 4.934, 6.149], [6.105, 4.55, 8.062], [6.341, 0.931, 7.688], [5.187, 10.387, 9.958], [0.314, 2.493, 8.422], [7.405, 8.448, 8.267], [1.272, 9.112, 12.676], [0.814, 1.424, 7.332], [8.409, 8.034, 5.44], [5.873, 8.886, 7.879], [4.699, 5.24, 10.218], [0.693, 5.272, 7.016], [5.214, 10.274, 11.592], [5.429, 1.287, 12.166], [3.574, 0.929, 6.224], [9.287, 2.164, 8.815], [5.157, 2.792, 9.962], [3.861, 0.274, 7.699], [3.809, 9.833, 12.277], [2.281, 0.068, 5.712], [0.849, 9.41, 9.433], [10.449, 8.47, 13.327], [10.368, 5.462, 12.27], [6.448, 3.812, 12.106], [1.001, 6.564, 9.797], [8.681, 2.636, 10.247], [7.618, 4.874, 11.669], [2.293, 9.987, 11.792], [7.872, 6.982, 7.763], [10.147, 10.115, 5.661], [5.003, 0.852, 5.425], [6.396, 9.213, 12.015], [0.228, 7.988, 9.883], [0.218, 3.897, 7.681], [6.08, 2.451, 11.261], [2.279, 9.559, 10.213], [9.927, 5.966, 6.245], [1.153, 6.205, 8.244], [4.941, 7.635, 10.788], [7.592, 0.254, 5.435], [1.736, 1.028, 11.92], [3.555, 4.084, 8.189], [7.414, 1.749, 10.659], [10.332, 6.982, 12.775], [9.841, 2.332, 11.381], [0.611, 1.476, 10.86], [6.264, 4.364, 6.43], [3.94, 6.389, 11.019], [0.008, 0.132, 10.108], [0.156, 5.486, 10.664], [4.898, 4.13, 9.103], [5.975, 7.682, 21.33], [6.743, 2.852, 5.981], [3.355, 4.049, 6.563], [3.235, 3.672, 14.597], [0.94, 9.397, 7.814], [4.732, 4.597, 5.875], [8.635, 9.6, 5.962], [7.458, 8.338, 9.872], [4.554, 9.557, 23.759], [1.116, 4.656, 12.94], [4.292, 0.422, 17.901], [9.875, 4.048, 18.114], [9.689, 4.309, 20.197], [7.323, 0.81, 25.519], [2.025, 9.555, 23.553], [0.783, 2.557, 25.141], [7.323, 7.813, 25.531], [0.429, 6.782, 17.059], [7.322, 4.306, 25.525], [4.88, 4.311, 25.568], [9.783, 0.852, 20.246], [4.879, 7.805, 25.57], [4.558, 2.559, 23.754], [3.003, 9.68, 19.928], [10.465, 2.697, 15.821], [1.957, 4.441, 17.422], [5.943, 4.384, 21.285], [3.139, 6.998, 17.53], [6.028, 2.558, 25.148], [9.801, 9.556, 23.762], [7.066, 2.501, 21.444], [3.248, 4.316, 21.886], [4.308, 0.59, 20.044], [4.881, 0.809, 25.57], [7.274, 6.066, 23.57], [6.026, 9.557, 25.151], [6.264, 9.812, 14.624], [8.433, 7.88, 21.903], [7.094, 6.105, 21.513], [0.778, 6.058, 25.144], [1.846, 2.55, 21.452], [9.653, 7.86, 20.235], [0.583, 7.733, 21.664], [3.44, 7.807, 24.039], [6.022, 6.058, 25.151], [2.935, 5.642, 19.739], [0.475, 2.563, 19.9], [8.687, 7.809, 24.052], [0.684, 4.416, 21.558], [7.272, 9.559, 23.566], [4.345, 4.193, 20.074], [4.557, 6.059, 23.751], [10.135, 4.311, 25.572], [8.429, 0.88, 21.872], [2.076, 7.81, 25.517], [5.844, 0.826, 21.549], [9.803, 6.061, 23.758], [1.888, 6.167, 21.469], [6.859, 9.488, 21.426], [8.272, 9.632, 19.934], [3.443, 4.308, 24.036], [3.076, 7.773, 21.955], [8.362, 2.599, 19.894], [2.03, 2.56, 23.553], [9.007, 8.196, 18.133], [2.076, 4.304, 25.51], [1.813, 9.504, 21.443], [3.445, 0.808, 24.036], [8.691, 4.309, 24.051], [10.136, 0.809, 25.57], [9.805, 2.561, 23.758], [0.781, 9.555, 25.143], [8.434, 4.222, 21.919], [8.693, 0.808, 24.048], [2.076, 0.805, 25.507], [5.752, 2.459, 19.501], [7.206, 9.446, 18.132], [2.027, 6.064, 23.557], [10.134, 7.806, 25.575], [7.278, 2.563, 23.564], [5.822, 6.154, 16.999], [7.923, 10.134, 14.497], [5.85, 9.749, 19.58], [6.148, 7.942, 17.372], [9.896, 1.199, 18.045], [5.32, 5.071, 18.46], [0.262, 9.571, 19.99], [8.562, 9.518, 16.135], [0.157, 8.409, 14.928], [3.787, 5.936, 12.577], [0.918, 9.474, 17.302], [1.886, 6.019, 18.11], [3.696, 1.4, 16.484], [10.255, 8.421, 16.744], [6.714, 2.678, 17.849], [2.68, 5.108, 13.872], [3.277, 2.501, 19.957], [0.542, 6.268, 19.614], [8.462, 6.042, 20.03], [9.047, 9.295, 13.17], [7.114, 6.426, 11.628], [8.923, 4.84, 12.633], [0.672, 0.849, 21.71], [5.065, 2.78, 16.764], [3.181, 0.819, 21.907], [0.307, 2.623, 17.465], [2.151, 6.201, 15.031], [7.352, 5.527, 16.602], [2.127, 1.922, 17.405], [4.88, 5.926, 15.591]]}, "structure_after_r2SCAN": {"cell_angstrom": [10.5, 10.5, 31.0], "elements": "O O O O Si O O Si Si Si O O Si O O O O Si Si O O O O O Si Si O Si O O O O O Si Si Si O Si Si Si Si O O O O O O Si O O O O O O O O O O Si Si Si O O Si O O Si O O O Si O O O O O Hf O O Hf O O O O Hf O O O O O O O Hf O Hf O Hf O O Hf O O Hf Hf Hf Hf O Hf Hf O O Hf O O Hf O O O O O O Hf Hf O Hf O O O O O Hf Hf Hf O O Hf O Hf O O Hf O O O Mo Mo O O O O O O O O O Mo Te Mo Te Mo O O O O O O O O O Mo O O O O", "tags": "101101000001100010010001011001010111111110001101100101011110111010010001211112222122122111112211122211121112211212122121211121121212222212211222111111111111111111111111111111", "positions_angstrom": [[2.598, 6.806, 10.282], [8.428, 9.501, 7.572], [1.293, 2.414, 9.71], [8.774, 1.89, 17.823], [6.46, 1.243, 6.095], [8.313, 4.261, 10.297], [7.334, 5.438, 5.812], [0.918, 10.482, 6.61], [5.293, 10.36, 8.34], [8.407, 6.592, 6.271], [3.147, 2.494, 6.178], [9.552, 1.982, 14.645], [6.615, 7.911, 11.121], [2.041, 4.934, 6.149], [6.105, 4.55, 8.062], [6.341, 0.931, 7.688], [5.266, 10.43, 9.956], [0.314, 2.493, 8.422], [7.405, 8.448, 8.267], [1.556, 8.968, 12.644], [0.814, 1.424, 7.332], [8.409, 8.034, 5.44], [5.873, 8.886, 7.879], [4.753, 5.284, 10.18], [0.693, 5.272, 7.016], [5.343, 10.334, 11.59], [5.53, 1.341, 12.183], [3.574, 0.929, 6.224], [9.287, 2.164, 8.815], [5.146, 2.823, 10.004], [3.861, 0.274, 7.699], [3.928, 9.891, 12.229], [2.281, 0.068, 5.712], [0.891, 9.426, 9.432], [10.768, 8.561, 13.504], [10.442, 5.632, 12.442], [6.544, 3.879, 12.093], [1.071, 6.602, 9.806], [8.734, 2.675, 10.256], [7.731, 4.939, 11.686], [2.414, 9.992, 11.754], [7.872, 6.982, 7.763], [10.147, 10.115, 5.661], [5.003, 0.852, 5.425], [6.497, 9.262, 12.043], [0.277, 8.009, 9.889], [0.218, 3.897, 7.681], [6.128, 2.52, 11.27], [2.339, 9.614, 10.165], [9.927, 5.966, 6.245], [1.153, 6.205, 8.244], [5.041, 7.692, 10.771], [7.592, 0.254, 5.435], [1.751, 0.986, 11.929], [3.555, 4.084, 8.189], [7.439, 1.825, 10.628], [10.252, 7.156, 12.945], [9.872, 2.32, 11.391], [0.635, 1.458, 10.868], [6.264, 4.364, 6.43], [4.013, 6.47, 10.934], [0.031, 0.128, 10.105], [0.327, 5.603, 10.847], [4.898, 4.13, 9.103], [7.78, 8.742, 21.717], [6.743, 2.852, 5.981], [3.355, 4.049, 6.563], [3.872, 3.825, 14.275], [0.94, 9.397, 7.814], [4.732, 4.597, 5.875], [8.635, 9.6, 5.962], [7.513, 8.384, 9.867], [6.351, 10.591, 24.121], [1.157, 4.881, 13.224], [6.045, 1.414, 18.275], [11.618, 5.05, 18.488], [11.45, 5.319, 20.572], [9.12, 1.844, 25.881], [3.822, 10.589, 23.915], [2.58, 3.591, 25.503], [9.119, 8.847, 25.892], [1.987, 7.56, 17.369], [9.119, 5.34, 25.887], [6.676, 5.345, 25.929], [11.563, 1.872, 20.598], [6.676, 8.839, 25.932], [6.355, 3.593, 24.116], [4.786, 10.712, 20.304], [12.153, 3.739, 16.187], [3.684, 5.366, 17.724], [7.745, 5.418, 21.621], [4.624, 8.026, 17.692], [7.824, 3.592, 25.51], [11.598, 10.59, 24.124], [8.853, 3.534, 21.82], [5.049, 5.367, 22.224], [6.079, 1.632, 20.438], [6.678, 1.844, 25.932], [9.071, 7.1, 23.932], [7.823, 10.591, 25.513], [7.335, 10.971, 15.015], [10.24, 8.925, 22.254], [8.872, 7.152, 21.878], [2.574, 7.092, 25.506], [3.63, 3.581, 21.808], [11.424, 8.899, 20.565], [2.367, 8.743, 21.991], [5.236, 8.841, 24.401], [7.819, 7.092, 25.513], [4.711, 6.648, 20.015], [2.266, 3.581, 20.246], [10.484, 8.843, 24.414], [2.477, 5.453, 21.892], [9.069, 10.593, 23.928], [6.142, 5.219, 20.419], [6.353, 7.093, 24.113], [11.932, 5.345, 25.934], [10.217, 1.891, 22.233], [3.873, 8.844, 25.879], [7.626, 1.89, 21.945], [11.6, 7.095, 24.12], [3.702, 7.196, 21.815], [8.66, 10.538, 21.812], [10.058, 10.672, 20.281], [5.239, 5.342, 24.398], [4.863, 8.792, 22.302], [10.154, 3.615, 20.286], [3.826, 3.594, 23.915], [10.621, 9.152, 18.473], [3.873, 5.338, 25.872], [3.585, 10.525, 21.799], [5.241, 1.842, 24.398], [10.487, 5.344, 24.413], [11.933, 1.843, 25.932], [11.602, 3.595, 24.12], [2.578, 10.589, 25.505], [10.225, 5.258, 22.29], [10.49, 1.843, 24.41], [3.873, 1.839, 25.869], [7.528, 3.48, 19.83], [8.894, 10.488, 18.536], [3.823, 7.098, 23.919], [11.93, 8.84, 25.936], [9.075, 3.597, 23.926], [7.688, 7.226, 17.43], [9.024, 10.903, 14.85], [7.622, 10.822, 20.007], [7.736, 8.977, 17.955], [11.631, 2.21, 18.394], [7.169, 6.032, 18.796], [2.057, 10.589, 20.303], [9.755, 10.216, 16.4], [0.704, 8.397, 15.054], [3.789, 6.061, 12.488], [2.111, 10.182, 16.769], [3.568, 6.944, 18.438], [5.391, 2.311, 16.848], [11.513, 8.915, 16.822], [8.379, 3.68, 18.132], [2.896, 5.202, 13.881], [5.054, 3.544, 20.306], [2.31, 7.307, 19.927], [10.253, 7.065, 20.4], [9.634, 9.739, 13.466], [7.206, 6.48, 11.631], [9.01, 4.922, 12.684], [2.453, 1.872, 22.054], [6.716, 3.749, 17.108], [4.961, 1.864, 22.264], [2.038, 3.634, 17.827], [2.847, 6.256, 15.162], [9.294, 6.814, 17.002], [3.831, 2.836, 17.74], [6.773, 7.055, 16.019]]}, "run_times": ["melt and quench of 2 cells with the learned potential PET-MAD, 64 runs (174 atoms): 2,649 to 7,517 s each on 4 vCPUs (AMD EPYC, Intel Xeon).", "r²SCAN relaxation, 128 runs (174 atoms): 119 to 996 s each on 16 vCPUs (AMD EPYC, Intel Xeon).", "HSE06 single point, 4 runs (174 atoms): 611 to 1,104 s each on 16 vCPUs (AMD EPYC, Intel Xeon)."]}